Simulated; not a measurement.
{"formula": "Sc3CrO6", "space_group": "R-3", "property": "relaxed structure and ground state", "method": {"name": "LDA", "program": "dft", "in_general": "The crystal is relaxed with density functional theory in a plane-wave PAW code, using LDA, the local density approximation, with spin. DFT starts from a learned potential's guess (PET-MAD or PET-OMat) where that lies near the starting structure, and from the starting structure too where the guess goes far. A few collinear magnetic orders are tried wherever a moment survives, and the relaxation keeps the starting symmetry unless such an order lowers it. All this is at 0 K, for perfectly ordered crystals, without zero-point energy, spin–orbit coupling, a Hubbard U or long-range dispersion forces.", "caveats": ["Its PAW files were made for PBE, and in tests two programs' LDA formation energies typically differed by 0.01 eV per atom, and by 0.02 in oxides."]}, "structure": {"cell": {"a": 8.648, "c": 10.03}, "sites": [["Sc", "18f", 0.0432, 0.2678, 0.2037], ["Cr", "3a", 0, 0, 0], ["Cr", "3b", 0, 0, 0.5], ["O", "18f", 0.0248, 0.208, 0.4009], ["O", "18f", 0.0279, 0.187, 0.8796]], "relaxed_in": "LDA", "starting_structure": "a calculated one from the Alexandria database", "before_relaxation": {"space_group": "R-3", "cell": {"a": 8.86, "c": 10.345}, "sites": [["Sc", "18f", 0.0423, 0.267, 0.2058], ["Cr", "3a", 0, 0, 0], ["Cr", "3b", 0, 0, 0.5], ["O", "18f", 0.025, 0.2104, 0.4011], ["O", "18f", 0.0273, 0.1868, 0.8772]]}}, "values": {"volume_Å3_per_atom": 10.83, "density_g_per_cm3": 4.34, "formation_energy_eV_per_atom": -3.487, "band_gap_eV": 1.68, "least_direct_gap_eV": 1.72, "magnetic_order": "antiferromagnetic", "net_spin_moment_μB_per_formula_unit": 0.0, "largest_atomic_spin_moment_μB": 2.29}, "notes_on_the_results": {"notes": ["Relaxed Sc₃CrO₆: space group R-3, 20 atoms in the primitive cell, 10.83 Å³ per atom, 4.34 g/cm³", "Neighbours: Sc has 6 O at 2.03 to 2.14 Å. Cr1 has 6 O at 1.93 Å [CrO₆ octahedron, angles 85 to 95°]. Cr2 has 6 O at 1.97 Å [CrO₆ octahedron, angles 83 to 97°]. O1 has 1 Cr at 1.97 Å and 3 Sc (1 at 2.03, 1 at 2.13 and 1 at 2.14 Å). O2 has 1 Cr at 1.93 Å and 3 Sc (2 at 2.07 and 1 at 2.11 Å). The shortest Sc–Cr distance is 2.97 Å and Sc–Sc 3.18 Å.", "Formation energy: −3.487 eV per atom, from hcp Sc (space group P6_3/mmc), bcc Cr (space group Im-3m) and O₂ molecules.", "Magnetism: antiferromagnetic, with no net moment. Spins are opposed in half of the Cr1–Cr2 pairs at 5.01 Å and in half at 5.27 Å. The spins form (001) layers 1.7 Å apart, two up and two down. The moments within atomic spheres, whose radii are about 0.4 of each atom's shortest bond and so grow with it, are Cr1 ±2.20, Cr2 ±2.29 μB.", "This is the lowest state found from eight collinear starts. On the structure relaxed from parallel spins, rougher runs with fewer k-points give the states these energies in meV per Cr, by the share of pairs that are opposed: this order (half of Cr1–Cr2 at 5.01 Å, half at 5.27 Å, all of Cr1–Cr1 at 6.01 Å and all of Cr2–Cr2 at 6.01 Å), −4.1; none of Cr1–Cr2 at 5.01 Å, 2/3 at 5.27 Å, 2/3 of Cr1–Cr1 at 6.01 Å and 2/3 of Cr2–Cr2 at 6.01 Å, −3.1; half of Cr1–Cr2 at 5.01 Å, half at 5.27 Å, all of Cr1–Cr1 at 6.01 Å and none of Cr2–Cr2 at 6.01 Å, −2.5; all of Cr1–Cr2 at 5.01 Å, 1/3 at 5.27 Å, 2/3 of Cr1–Cr1 at 6.01 Å and 2/3 of Cr2–Cr2 at 6.01 Å, −2.4; parallel, 0. With the full k-points, and relaxed only where that promised a gain, this state lies 4.1 meV per Cr below parallel spins. Relaxing this order promised next to no gain, so its structure is the one to which the parallel start relaxed. The list leaves out further states, from −1.4 up.", "Band gap (LDA): 1.68 eV, indirect. The least direct gap is 1.72 eV. That is in the zone of the magnetic cell, which is twice as large as the crystal's primitive cell and folds its bands."]}, "run_times": {"this_calculation": ["The learned potential PET-OMat, first guess at the structure, which DFT may not use (20 atoms): 12 s on 4 vCPUs (AMD EPYC).", "LDA single point, 5 runs: from 4 s (20 atoms, 32 k-points, light settings) to 13 s (20 atoms, 54 k-points, spin-polarised) on 4 vCPUs, summing to 38 s.", "LDA single point, 9 runs (spin-polarised): from 5 s (20 atoms, 196 k-points) to 1.9 min (80 atoms, 54 k-points) on 16 vCPUs, summing to 3.5 min.", "LDA relaxation (20 atoms, 54 k-points, spin-polarised, 6 steps): 5 s on 16 vCPUs (AMD EPYC).", "LDA single point with band energies, 2 runs (40 atoms, 108 k-points, spin-polarised): 21 s (bands at 13 k-points) and 54 s (bands at 44 k-points) on 16 vCPUs (AMD EPYC).", "Together these used 80 vCPU-minutes."]}}